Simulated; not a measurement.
{"formula": "MgZn7O8", "space_group": "Cm", "property": "vacancy", "of": {"defect": "O vacancy", "site": ["O", "4b", 0.441, 0.2505, 0.5001], "charge": 0}, "method": {"name": "r²SCAN supercell, relaxed in a fixed cell", "program": "dft", "known_error": "In 25 pure metals the vacancy's energy was 0.3 eV from the measured one on average and up to 1.1 eV off, and O's in twelve oxides 0.8 eV and up to 1.9; no alloy or metallic compound was checked, and of magnetic compounds only two oxides, whose O vacancies were 0.3 and 0.9 eV too high."}, "notes": ["It is in a supercell of 64 atoms that repeats every 10.0 Å.", "In the compound the chemical potential of O is at most its element's, and wherever it is lower, the vacancy costs less by as much.", "Only the neutral defect was calculated, though in a crystal with a gap a charged one may cost less.", "An element's sites are numbered in the order in which the structure lists them.", "The remaining notes are on the crystal's structure and ground state.", "The gap of an oxide of Zn, Cd, In or tetravalent Sn in r²SCAN is often half the real one."], "values": {"formation_energy_with_its_atom_put_in_its_element_eV": 4.11, "the_same_with_no_atom_moved_eV": 4.52, "element_as": "O₂ molecules", "change_of_net_moment_muB": 0.0}, "structure": {"cell": {"a": 10.398, "b": 6.478, "c": 7.649, "beta": 132.82}, "sites": [["Mg", "2a", 0, 0, 0], ["Zn", "2a", 0.0854, 0, 0.6678], ["Zn", "2a", 0.5023, 0, 0.0019], ["Zn", "2a", 0.5832, 0, 0.6656], ["Zn", "4b", 0.2499, 0.2514, 0.4994], ["Zn", "4b", 0.3349, 0.2482, 0.167], ["O", "2a", 0.1894, 0, 0.9999], ["O", "2a", 0.2754, 0, 0.6672], ["O", "2a", 0.6926, 0, 0.0006], ["O", "2a", 0.775, 0, 0.6682], ["O", "4b", 0.0245, 0.2493, 0.166], ["O", "4b", 0.441, 0.2505, 0.5001]], "relaxed_in": "r²SCAN", "starting_structure": "an ordered model of a disordered alloy, made by putting other elements into a structure from the Materials Project or the Crystallography Open Database and relaxing it with the learned potential PET-OMat"}, "ground_state": {"method": "r²SCAN", "program": "dft", "energy_above_hull_meV_per_atom": 12, "magnetic_order": "none"}, "notes_on_the_results": {"notes": ["Of the sites that DFT relaxed, the cheapest is O6.", "Relaxing moves the nearest atoms: 4 Zn by 0.22 Å inwards on average.", "The crystal's gap in r²SCAN is 1.54 eV, and the vacancy leaves no level deep in it, and no free electrons or holes. Its filled levels lie up to about 0.2 eV above the valence band, so any electrons that it frees lie there or lower.", "A learned potential (PET-OMat) gave DFT its first guesses, and found no other low minimum by pushing the atoms around this vacancy. Also relaxed: O3, at the same energy (its largest move is Zn's 0.23 Å); O2, 0.01 eV higher (its largest move is Zn's 0.24 Å); O5, 0.44 eV higher (its largest move is Zn's 0.26 Å and its shortest new contact is Zn–Zn at 2.75 Å); O4, 0.45 eV higher; O1, 0.45 eV higher."]}, "run_times": {"this_property": ["The learned potential PET-OMat, relaxations of a supercell with a vacancy (63 atoms, 6 defect positions): 63 s on 16 vCPUs (Intel Xeon).", "r²SCAN relaxation in a fixed cell, 2 runs (63 atoms, 2×2×2 k-mesh, 4 steps): 41 to 50 s each on 4 vCPUs (AMD EPYC).", "r²SCAN relaxation in a fixed cell, 4 runs (63 atoms, 2×2×2 k-mesh, 4 steps): 17 to 45 s each on 16 vCPUs, summing to 1.7 min.", "r²SCAN relaxation in a fixed cell (64 atoms, 2×2×2 k-mesh, 4 steps): 3 s on one H100 GPU.", "r²SCAN single point, 10 runs (63 atoms, 2×2×2 k-mesh, spin-polarised): 17 to 40 s each on 16 vCPUs, summing to 4.6 min.", "r²SCAN single point, 12 runs: from 9 s (16 atoms, 32 k-points) to 77 s (63 atoms, 3×3×3 k-mesh) on 4 vCPUs, summing to 8.0 min.", "r²SCAN single point (63 atoms, 3×3×3 k-mesh): 4 s on one H100 GPU.", "Together these used 2.6 vCPU-hours and 7 s of an H100.", "Its runs, timed or not, include those on the perfect crystal, but not any shared ones behind its element's energy."]}}